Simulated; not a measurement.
{"formula": "Ti4GeSi3", "space_group": "P2_1/m", "property": "plasma frequency and Fermi velocity", "method": {"name": "r²SCAN", "program": "The DFT code and BoltzTraP2 26.3.1", "known_error": "In our tests on 28 metals, its plasma frequencies missed the measured ones by 13% in the median and were mostly too high, most of all in the magnets Fe and FeSn, at 1.7 and 2.6 times the measured."}, "notes": ["BoltzTraP2 interpolated the bands from 4716 irreducible k-points. The sums over the Fermi surface are at 300 K, without spin–orbit coupling. The plasma frequency is Drude's, unscreened. All electrons are taken to have one mean free path λ, which isn't calculated. Correlations that make electrons heavier are left out."], "structure": {"cell": {"a": 5.018, "b": 3.649, "c": 13.133, "beta": 90.07}, "sites": [["Ti", "2e", 0.1252, 0.25, 0.0842], ["Ti", "2e", 0.1288, 0.25, 0.5871], ["Ti", "2e", 0.3662, 0.25, 0.8399], ["Ti", "2e", 0.3715, 0.25, 0.3413], ["Ge", "2e", 0.847, 0.25, 0.7737], ["Si", "2e", 0.6423, 0.25, 0.0223], ["Si", "2e", 0.6446, 0.25, 0.5214], ["Si", "2e", 0.8465, 0.25, 0.2735]], "relaxed_in": "r²SCAN", "starting_structure": "an ordered model of a disordered alloy, made by putting other elements into a structure from the Materials Project or the Crystallography Open Database and relaxing it with the learned potential PET-OMat"}, "values": {"plasma_frequency_eV": 2.25, "rms_fermi_velocity_1e5_m_per_s": 3.54, "resistivity_times_mean_free_path_1e-16_ohm_m2": 35.8, "lowest_plasma_frequency_eV": 2.2, "highest_plasma_frequency_eV": 2.28, "resistivity_times_mean_free_path_along_best_axis_1e-16_ohm_m2": 34.0, "resistivity_times_mean_free_path_along_worst_axis_1e-16_ohm_m2": 37.8}, "ground_state": {"method": "r²SCAN", "program": "dft", "energy_above_hull_meV_per_atom": 14, "magnetic_order": "none"}, "notes_on_the_results": {"notes": ["The plasma frequency is 2.28 eV along b, 2.26 at 43° from c and 2.20 at 43° from the normal to the bc plane, with a root mean square of 2.25.", "The resistivity times λ is 34.0 × 10⁻¹⁶ Ω m² along b, 35.8 at 28° from c and 37.8 at 28° from the normal to the bc plane, with a harmonic mean of 35.8."]}, "run_times": {"this_property": ["r²SCAN single point with band energies, 13 runs (16 atoms, 192 k-points): from 14 s (bands at 96 k-points) to 1.8 min (bands at 1,179 k-points) on 16 vCPUs, summing to 8.1 min.", "BoltzTraP2, band interpolation and Boltzmann transport, 4 runs (16 atoms, 9 bands): from 4 s (96 irreducible k-points) to 18 s (1,651 irreducible k-points) on 4 vCPUs (AMD EPYC), summing to 31 s.", "BoltzTraP2, band interpolation and Boltzmann transport (16 atoms, 9 bands, 4,716 irreducible k-points): 48 s on 32 vCPUs (AMD EPYC).", "Together these used 2.6 vCPU-hours."]}}